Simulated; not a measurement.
{"step": "Rh(CH2CHCH2)(CH2CHCH)* → Rh(CH2CHCH2)* + CH2CHCH*", "face": "Rh(111)", "about": "Part of a network of reactions for the thermal atomic layer deposition of Rh on itself. The slab was cut from the crystal at rev-vdW-DF2's lattice (a = 3.811 Å), and is 6.6 Å thick, with its lowest 50% of atoms held. In rev-vdW-DF2's tests of this slab with Cl, CO and an adatom, a finer k-mesh than the energies' moved an energy of adsorption by up to 0.01 eV (0.6%), a wider cell (where the site was the same) by 0.04 eV (2.1%), and more held layers by 0.06 eV (3.0%), where the percentages are of those energies' mean size. The clean slab has no moment in rev-vdW-DF2, but r²SCAN+rVV10 has a magnetic state that is 3 meV an atom lower, which isn't used.", "method": "Plane-wave PAW DFT in our DFT code. rev-vdW-DF2 made the structures and vibrations, from starts that learned potentials proposed, and r²SCAN+rVV10, optB88-vdW and RPBE are single points on those structures. optB88-vdW is close kin to rev-vdW-DF2, so their agreement shows little, and RPBE has no dispersion, so it binds large fragments too weakly. A star marks what is adsorbed. Each fragment is alone in its cell on a clean face, where a film that grows is crowded and rough. Energies are electronic, with no zero-point energy unless they say so. The slab is Rh64, with its lowest 32 atoms held, in a cell of 1.01 nm² by 25 Å, with a dipole correction. Its k-mesh is 2×2 shifted for structures and 3×3 shifted for energies, which are extrapolated from a Gaussian smearing of 0.2 eV. Each energy had a search for lower electronic states. rev-vdW-DF2's also tested for a magnet, and the other methods have spin only where it found one. Wavenumbers are with the slab held still, so by the reduced mass the stretch of a bond to one of its atoms is too low, by up to about half where that atom is much the lighter. Reactants and products are each at their lowest found, and apart, from runs that aren't among those timed here. Atoms count as bonded within 1.22 times the sum of their covalent radii plus 0.1 Å, and hollows of different stacking aren't told apart.", "search": "The learned potential PET-MAD began 32 scans, and refined the lowest, which it also tried at 24 other places. Another learned potential climbed from 32 copies of the lowest tops. DFT tried 2 of the lowest paths, and a lower one may exist. Moves between sites and conformers are taken to be faster than the step. One calculator jumped between all these structures, which is the likely cause of any warning on its trajectory's energy.", "known_errors": ["Against 15 barriers of small molecules on Ru, Rh, Ir and NiAl, derived from measurements (three are those of functionals that match molecular beams, one of them RPBE), the mean absolute error was 0.41 eV (46% of the mean size) in rev-vdW-DF2, 0.50 (55%) in r²SCAN+rVV10, 0.35 (39%) in optB88-vdW and 0.16 (18%) in RPBE. On average rev-vdW-DF2 put the 7 from the gas 0.56 eV (77%) too low, the 5 splittings on the surface 0.29 eV (31%) too low and the 3 recombinations 0.28 eV (22%) too high. In rev-vdW-DF2, 29 differences between them of over 0.2 eV (0.87 on average) were 58% off, and 86% had the right sign. So rev-vdW-DF2 missed our pass mark (0.2 eV and 25%, with differences under 50% off and 85% right in sign). RPBE met it. Trends between faces are barely tested. No measured case had a halogen, a precursor or a large ligand, or was on Mo or a silicide.", "In all 26 whole reactions that were checked against tabulated enthalpies (of metal halides, carbonyls and RuO₄), all four methods put the way from the gaseous precursor to the film too far uphill, by a mean 1.6 to 1.9 eV a molecule (47% to 57% of the mean size). Their spread doesn't show this error, and how it's shared among the steps is unknown.", "A random 162 steps were searched again on PET-MAD alone, about three times as hard and from another seed. In rev-vdW-DF2 its top was over 0.1 eV lower (about 14% of a typical barrier) in 24, and that much higher in 11. Only 10 of the lower ones were converged saddles that lead to the products, and those were at most 0.5 eV lower.", "As a test of the program alone, VASP made r²SCAN+rVV10 single points on the same structures for 1099 steps of smaller fragments without spin. Its barriers differed from our DFT code's by a mean 0.004 eV (0.6% of their mean size), and by at most 0.03."], "outcome": "The top is a saddle that was converged on DFT's forces, with a negative curvature along its mode. DFT relaxations from its two sides gave the structures before and after it. Those could stop at 0.05 eV/Å, so either may be a shelf and no true minimum.", "top_above_the_reactants_eV": {"rev-vdW-DF2": 0.4, "r²SCAN+rVV10": 0.46, "optB88-vdW": 0.43, "RPBE": 0.2, "range": "0.26 eV, 70% of their mean size (0.06 eV without RPBE)"}, "reaction_energy_eV": {"rev-vdW-DF2": 0.38, "r²SCAN+rVV10": 0.45, "optB88-vdW": 0.4, "RPBE": 0.1, "range": "0.35 eV, 105% of their mean size (0.07 eV without RPBE)", "signs": "agree"}, "rates": {"about": "By transition-state theory, at kT/h over the highest in free energy of the top and the two sides, with no tunnelling, diffusion or count of equivalent paths. Where two fragments meet, a constant is per site, and is to be multiplied by both coverages. The adsorbate's atoms vibrate harmonically on a rigid slab, with imaginary modes and those under 50 cm⁻¹ raised to that, which understates the entropy of what is loosely bound.", "°C": [200, 300, 400], "forward": {"rev-vdW-DF2_zero_point_change_to_the_top_eV": -0.03, "rev-vdW-DF2_prefactor_over_the_top_at_300_°C_per_s": "1.4e+13", "log10_rate_constant_per_s": {"rev-vdW-DF2": [9.1, 9.8, 10.4], "r²SCAN+rVV10": [8.5, 9.4, 10.0], "optB88-vdW": [8.8, 9.6, 10.2], "RPBE": [11.3, 11.6, 11.9], "range": [2.8, 2.2, 1.9], "range_without_RPBE": [0.6, 0.4, 0.4]}}, "backward": {"rev-vdW-DF2_zero_point_change_to_the_top_eV": -0.02, "rev-vdW-DF2_prefactor_over_the_top_at_300_°C_per_s": "2.2e+12", "log10_rate_constant_per_s": {"rev-vdW-DF2": [12.3, 12.3, 12.3], "r²SCAN+rVV10": [12.5, 12.5, 12.5], "optB88-vdW": [12.3, 12.3, 12.3], "RPBE": [11.5, 11.6, 11.7], "range": [1.0, 0.9, 0.8], "range_without_RPBE": [0.2, 0.2, 0.2]}}}, "in_rev-vdW-DF2": {"apart": {"Rh(CH2CHCH2)(CH2CHCH)*": "Rh to 3 Rh; C to 1 Rh (×4)", "Rh(CH2CHCH2)*": "Rh to 3 Rh", "CH2CHCH*": "C to 2 Rh; C to 1 Rh (×2)"}, "along_the_path": {"before": {"eV_against_the_top_on_the_structures_mesh": -0.21, "parting_Rh1–C10_Å": 2.13, "bonded": "Rh to 3 Rh; C to 1 Rh (×3)"}, "top": {"eV_against_the_top_on_the_structures_mesh": 0.0, "parting_Rh1–C10_Å": 3.12, "bonded": "Rh to 3 Rh; C to 3 Rh; C to 1 Rh (×2)"}, "after": {"eV_against_the_top_on_the_structures_mesh": -0.02, "parting_Rh1–C10_Å": 3.51, "bonded": "Rh to 4 Rh; C to 3 Rh; C to 1 Rh (×2)"}}, "at_the_top": {"bonds_to_the_slab_Å": {"Rh1–Rh(s)": [2.43, 2.57, 2.79], "C10–Rh(s)": [2.01, 2.17, 2.45], "C12–Rh(s)": [2.2], "C14–Rh(s)": [2.11]}, "own_bonds_Å": {"Rh1–C2": 2.14, "Rh1–C5": 2.12, "C2–C5": 1.42, "Rh1–C7": 2.14, "C5–C7": 1.42, "C10–C12": 1.43, "C12–C14": 1.47}, "bader_charge_e": -0.15, "bader_charges_e": {"Rh1": 0.22, "C2": -0.11, "C5": -0.05, "C7": -0.11, "C10": -0.27, "C12": -0.06, "C14": -0.1}, "work_function_eV": {"clean": 5.43, "with_it": 4.42}, "d_band_centre_of_the_bonded_atoms_when_clean_eV": -1.77, "largest_move_of_a_slab_atom_Å": 0.14, "wavenumbers_cm-1": "24 41 56 75 105 126 137 153 259 354 361 367 394 427 467 496 536 642 679 713 727 807 872 896 900 923 936 957 995 1012 1122 1166 1182 1197 1332 1369 1385 1443 1463 2810 2940 2974 2999 3004 3026 3052 3100 3106", "structure_Å": "Rh1 0.00 0.00 2.04; C2 -1.39 0.69 3.51; H3 -1.66 -0.24 4.01; H4 -2.24 1.32 3.20; C5 -0.12 1.29 3.72; H6 0.04 2.35 3.49; C7 1.00 0.42 3.88; H8 2.01 0.83 3.86; H9 0.88 -0.52 4.42; C10 1.88 -2.45 1.62; H11 1.04 -2.97 2.13; C12 3.20 -2.62 2.16; H13 3.38 -3.47 2.85; C14 4.17 -1.53 2.14; H15 3.76 -0.56 2.47; H16 5.13 -1.76 2.63; Rh(s) -1.02 -1.19 0.00; Rh(s) 1.69 -1.12 0.13; Rh(s) 0.41 1.24 -0.01; Rh(s) 0.37 -3.52 0.01; Rh(s) 3.09 -3.49 0.14; Rh(s) 4.46 -1.16 0.09"}}, "doubts": ["Some of these results are doubtful; see the notes after them."], "notes_on_the_results": {"doubts": ["On a rigid slab the saddle has no imaginary mode, so its lowest one is left out of the rates."]}, "run_times": ["a search for a fragment's poses with the learned potential PET-MAD (80 atoms): 934 s on 16 vCPUs (AMD EPYC).", "a search for a step's saddles with the learned potential PET-MAD (80 atoms): 1,157 s on 16 vCPUs (AMD EPYC).", "rev-vdW-DF2 search for a saddle and its ends in our DFT code, with the learned potential PET-MAD choosing the steps, 2 runs (80 atoms): 252 to 822 s each on 16 vCPUs (AMD EPYC).", "rev-vdW-DF2 relaxation of a slab in our DFT code (64 atoms): 27 s on 16 vCPUs (AMD EPYC).", "rev-vdW-DF2 single point on a slab in our DFT code, with a search for lower electronic states, 3 runs (64 to 80 atoms): 18 to 339 s each on 16 vCPUs (AMD EPYC).", "r²SCAN+rVV10 single point on a slab in our DFT code, with a search for lower electronic states, 2 runs (64 to 80 atoms): 101 to 199 s each on 16 vCPUs (AMD EPYC).", "optB88-vdW single point on a slab in our DFT code, with a search for lower electronic states, 2 runs (64 to 80 atoms): 40 to 52 s each on 16 vCPUs (AMD EPYC).", "RPBE single point on a slab in our DFT code, with a search for lower electronic states, 2 runs (64 to 80 atoms): 29 to 75 s each on 16 vCPUs (AMD EPYC).", "searches for saddles and their ends with a learned potential, and not DFT (80 atoms): 31 s on one shared H100.", "rev-vdW-DF2 force constants of an adsorbate by finite differences in our DFT code, 3 runs (80 atoms): 482 to 688 s each on 16 vCPUs (AMD EPYC)."]}